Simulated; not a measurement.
{"formula": "MgCdZn2O4", "space_group": "I-42m", "property": "Seebeck coefficient against doping and temperature", "of": {"carriers": "electrons"}, "method": {"name": "Boltzmann equation at a constant relaxation time, on HSE06's bands with spin–orbit coupling, as our own script fitted them to its levels and r²SCAN's", "program": "The DFT code and BoltzTraP2 26.3.1", "known_error": "In our only tests with gaps over 1 eV in r²SCAN, on three oxides and TiCoSb, whose gaps reach 2.2 eV, it fell short of all 14 measured coefficients, typically by a third."}, "notes": ["BoltzTraP2 interpolated the bands from 117 k-points that symmetry leaves distinct, and misses further points near the edges by about 1 meV.", "Each mass is that of one parabolic band with as many electrons and the same conductivity or Seebeck coefficient.", "The values without an axis are for grains of all orientations side by side.", "While one sign of carrier conducts, the coefficient depends on how the relaxation time changes with energy, and not on its length. The second set of values has scattering in proportion to the density of states, which in doped crystals missed measurements by more, nearly always falling short, and sometimes had the wrong sign.", "The highest power factor is sought among the dopings of 10¹⁷ to 10²¹ per cm³ that give the coefficient the carriers' own sign, and leave the Fermi level within 0.5 eV of the gap.", "Doping only moves the Fermi level in the static crystal's bands, which is crude at 10²¹ per cm³. Phonon drag and polarons are left out, and whether the crystal can be so doped or so heated isn't calculated.", "The remaining notes are on the crystal's structure and ground state.", "The gap of an oxide of Zn, Cd, In or tetravalent Sn in r²SCAN is often half the real one."], "caution": "Some of these results are doubtful; see the notes after them.", "structure": {"cell": {"a": 4.715, "c": 9.195}, "sites": [["Mg", "2a", 0, 0, 0], ["Cd", "2b", 0, 0, 0.5], ["Zn", "4d", 0, 0.5, 0.25], ["O", "8i", 0.2293, 0.2293, 0.1334]], "relaxed_in": "r²SCAN", "starting_structure": "a calculated one from the Alexandria database"}, "values": {"net_doping_per_cm3": [1e+18, 1e+19, 1e+20, 1e+21], "seebeck_coefficient_microvolt_per_K": {"300 K": [-327, -146, -40, null], "600 K": [-417, -226, -78, null], "900 K": [-471, -277, -111, null]}, "seebeck_coefficient_with_scattering_by_density_of_states_microvolt_per_K": {"300 K": [-278, -108, -22, null], "600 K": [-366, -179, -45, null], "900 K": [-418, -226, -70, null]}, "seebeck_coefficient_by_axis_microvolt_per_K": {"a": {"300 K": [-327, -146, -40, null], "600 K": [-417, -226, -78, null], "900 K": [-471, -277, -111, null]}, "c": {"300 K": [-326, -146, -40, null], "600 K": [-417, -225, -77, null], "900 K": [-471, -277, -111, null]}}, "conductivity_over_relaxation_time_1e18_per_ohm_m_s": {"300 K": [0.1, 0.99, 8.9, null], "600 K": [0.097, 0.96, 8.7, null], "900 K": [0.093, 0.92, 8.6, null]}, "conductivity_over_relaxation_time_by_axis_1e18_per_ohm_m_s": {"a": {"300 K": [0.1, 0.99, 8.9, null], "600 K": [0.097, 0.96, 8.7, null], "900 K": [0.093, 0.92, 8.6, null]}, "c": {"300 K": [0.1, 1.0, 8.9, null], "600 K": [0.098, 0.96, 8.8, null], "900 K": [0.094, 0.93, 8.6, null]}}, "fermi_level_above_the_conduction_band_bottom_eV": {"300 K": [-0.03, 0.05, 0.27, null], "600 K": [-0.12, 0.01, 0.26, null], "900 K": [-0.23, -0.04, 0.24, null]}, "conductivity_mass_in_electron_masses": {"300 K": [0.28, 0.28, 0.32, null], "600 K": [0.29, 0.29, 0.32, null], "900 K": [0.3, 0.3, 0.33, null]}, "seebeck_mass_in_electron_masses": {"300 K": [0.27, 0.27, 0.29, null], "600 K": [0.28, 0.28, 0.29, null], "900 K": [0.28, 0.28, 0.29, null]}, "highest_power_factor_over_relaxation_time_1e10_W_per_m_K2_s": {"300 K": 2.1, "600 K": 5.9, "900 K": 11}, "doping_at_that_power_factor_per_cm3": {"300 K": 1e+19, "600 K": 4e+19, "900 K": 7e+19}, "seebeck_coefficient_at_that_power_factor_microvolt_per_K": {"300 K": -131, "600 K": -131, "900 K": -134}, "gap_of_these_bands_eV": 2.47}, "ground_state": {"method": "r²SCAN", "program": "dft", "energy_above_hull_meV_per_atom": 72, "magnetic_order": "none"}, "notes_on_the_results": {"notes": ["The bands are r²SCAN's, corrected by a fit to HSE06's own levels at 42 k-points. Near the edges the fit misses a point that is left out of it by about 3 meV, on average.", "The bands have a gap of 2.47 eV, against a gap of 1.33 eV in r²SCAN with spin–orbit coupling.", "Within 0.3 eV of their bottom, the conduction bands have minima at Γ (one valley).", "A null Seebeck coefficient at one doping is where the Fermi level would lie over 0.5 eV beyond the gap, which wasn't calculated."]}, "run_times": {"this_property": ["r²SCAN+SOC single point with band energies, 2 runs (8 atoms, 5×5×5 k-mesh): 10 s (bands at 48 k-points) and 12 s (bands at 65 k-points) on 16 vCPUs (AMD EPYC).", "r²SCAN+SOC single point with band energies, 4 runs (8 atoms, 5×5×5 k-mesh): from 12 s (bands at 17 k-points) to 17 s (bands at 12 k-points) on 4 vCPUs (AMD EPYC), summing to 53 s.", "Gaussian-process model of a hybrid's correction to the bands, 3 runs: 2 s each on 4 vCPUs (AMD EPYC), summing to 6 s.", "HSE06+SOC single point with band energies, 2 runs (8 atoms, 75 k-points, light settings): 51 s (bands at 12 k-points) and 71 s (bands at 18 k-points) on 16 vCPUs (AMD EPYC).", "BoltzTraP2, band interpolation and Boltzmann transport (8 atoms, 14 bands, 117 irreducible k-points): 12 s on 4 vCPUs (AMD EPYC).", "BoltzTraP2, band interpolation and search for valleys (8 atoms, 14 bands, 117 irreducible k-points): 4 s on 4 vCPUs (AMD EPYC).", "Together these used 43 vCPU-minutes."]}}